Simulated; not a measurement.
{"formula": "AgSnH2F8", "space_group": "P-1", "property": "relaxed structure and formation energy", "method": {"name": "r²SCAN+rVV10", "program": "dft", "known_error": "On layered crystals in our tests, it missed measured formation enthalpies by 0.08 eV per atom and volumes by 1.9% on average; but in 131 F-rich crystals, r²SCAN+rVV10, mostly without a U, made every volume smaller than the measured one, by 6% on average. Its competing phases and elements may have used any of our builds. Put on one zero, their energies agreed within 0.13 meV per atom in nine of ten, but about one magnetic run in fifty ended in another state."}, "notes": ["A learned potential took the relaxation's first steps, and DFT finished it. No distortion of lower symmetry was looked for, except any that an order of spins or orbitals brings, so the crystal may be unstable against one.", "The values with spin–orbit coupling rest on a further run, with no atom moved and the spins started along c. All the others leave it out.", "The hull is built from a list of measured and predicted phases of these elements, in the same method. Most of those were relaxed by a learned potential and then loosely by DFT, which in a few left the potential's cell as it was.", "In our tests the cohesive energies of 22 transition metals missed by 0.4 eV per atom on average, and a compound carries its elements' errors in proportion.", "A label such as F1 counts that element's sites, in the structure's order.", "Through its 6 F, Ag shares edges with 2 Sn. Through its 6 F, Sn shares edges with 2 Ag.", "Our list of phases has no other structure of this formula, so none was compared.", "Its gap is called direct or indirect in the zone of the magnetic cell, which is twice as large as the crystal's primitive cell and folds its bands.", "Without a U, the gap in r²SCAN+rVV10 of a compound with moments on an open d shell can be several times too narrow.", "r²SCAN+rVV10 can choose the wrong magnetic order, or give one to a crystal that really has none."], "structure": {"cell": {"a": 4.553, "b": 4.721, "c": 6.919, "alpha": 99.24, "beta": 91.22, "gamma": 102.41}, "sites": [["Ag", "1a", 0, 0, 0], ["Sn", "1b", 0, 0, 0.5], ["H", "2i", 0.2795, 0.5412, 0.8412], ["F", "2i", 0.2081, 0.1753, 0.2746], ["F", "2i", 0.2417, 0.2778, 0.7298], ["F", "2i", 0.2681, 0.7423, 0.5065], ["F", "2i", 0.3081, 0.7088, 0.9567]], "relaxed_in": "r²SCAN+rVV10", "before_relaxation": {"source": "a calculated one from the Alexandria database", "space_group": "P-1", "cell": {"a": 4.826, "b": 4.952, "c": 7.12, "alpha": 102.08, "beta": 91.09, "gamma": 101.92}, "sites": [["Ag", "1a", 0, 0, 0], ["Sn", "1b", 0, 0, 0.5], ["H", "2i", 0.2592, 0.5337, 0.8341], ["F", "2i", 0.2011, 0.1581, 0.2791], ["F", "2i", 0.2388, 0.2836, 0.7295], ["F", "2i", 0.2573, 0.7499, 0.5016], ["F", "2i", 0.2898, 0.7148, 0.946]]}}, "values": {"formation_energy_eV_per_atom": -1.968, "energy_above_hull_meV_per_atom": 57, "cohesive_energy_eV_per_atom": 3.5, "band_gap_eV": 1.38, "gap_is_direct": false, "least_direct_gap_eV": 1.44, "density_g_per_cm3": 4.42, "volume_Å3_per_atom": 11.93, "magnetic_order": "antiferromagnetic", "kind_of_order_is_decided_in_this_method": true, "net_moment_μB_per_formula_unit": 0.0, "formation_energy_with_spin_orbit_eV_per_atom": -1.966, "band_gap_with_spin_orbit_eV": 1.36, "dimensions_of_bonding": 2, "is_polar": false, "nearest_neighbours_Å": {"H–F": 1.01, "Sn–F": 1.9, "Ag–F": 2.07}, "neighbours": {"Ag": "6 F (2 at 2.07, 2 at 2.16 and 2 at 2.59 Å)", "Sn": "6 F (2 at 1.90, 2 at 2.02 and 2 at 2.04 Å) [SnF₆ octahedron, angles 80 to 100°]", "H": "2 F at 1.01 and 1.33 Å (164° apart)", "F1": "1 Sn at 2.04 Å and 1 Ag at 2.07 Å (Sn–F–Ag 115°)", "F2": "1 H at 1.33 Å, 1 Sn at 2.02 Å and 1 Ag at 2.59 Å (Sn–F–Ag 97°)", "F3": "1 Sn at 1.90 Å", "F4": "1 H at 1.01 Å and 1 Ag at 2.16 Å"}, "shortest_distances_of_other_pairs_Å": {"Ag–Sn": 3.46}, "lowest_mixture_of_other_formulas": [{"formula": "AgSnF6", "space_group": "P-1", "share_of_atoms": 0.667, "formation_energy_eV_per_atom": -2.199, "structure_is_from": "the Materials Project"}, {"formula": "HF", "space_group": "Cmc2_1", "share_of_atoms": 0.333, "formation_energy_eV_per_atom": -1.678, "structure_is_from": "our own calculations"}], "energy_above_that_mixture_meV_per_atom": 57}, "notes_on_the_results": {"notes": ["The lowest orders that were compared lie within 1 meV per magnetic atom of each other, so in this method the crystal would order only below about 10 K, if at all, unless other pairs of spins couple more strongly.", "The strongest bonds, judged by their lengths, form layers, and the shortest contact between those is H–F at 2.64 Å. Between atoms other than H it is F–F at 2.72 Å.", "The formation energy is relative to fcc Ag, grey Sn, H₂ molecules and F₂ molecules."]}, "run_times": {"relaxation_and_ground_state": ["The learned potential PET-MAD, first guess at the structure, which DFT may not use (12 atoms): 11 s on 4 vCPUs (Intel Xeon).", "r²SCAN+rVV10 single point, 11 runs (spin-polarised): from 5 s (24 atoms, 24 k-points, light settings) to 12 s (24 atoms, 32 k-points, light settings) on 16 vCPUs (Intel Xeon), summing to 99 s.", "r²SCAN+rVV10 single point, 2 runs (12 atoms, 48 k-points, light settings): 9 s and 14 s (spin-polarised) on 4 vCPUs (Intel Xeon).", "r²SCAN+rVV10 relaxation, 4 runs (spin-polarised): from 21 s (12 atoms, 294 k-points, 2 steps) to 30 s (24 atoms, 160 k-points, 2 steps) on 16 vCPUs (Intel Xeon), summing to 98 s.", "r²SCAN+rVV10 single point with band energies, 3 runs (24 atoms, spin-polarised): from 12 s (36 k-points, bands at 14 k-points) to 51 s (160 k-points, bands at 59 k-points) on 16 vCPUs (Intel Xeon), summing to 91 s.", "r²SCAN+rVV10+SOC single point with band energies (24 atoms, 36 k-points, bands at 14 k-points): 35 s on 16 vCPUs (Intel Xeon).", "Together these used 88 vCPU-minutes."]}}